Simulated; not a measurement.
{"material": "amorphous Be₀.₆Sr₀.₄O₁ on monolayer MoTe₂", "family": "amorphous insulators on monolayer channels", "design": {"channel": "MoTe2", "host": "Be", "guest": "Sr", "share": 0.4, "nitrogen": 0}, "what": "one periodic stack of amorphous Be₀.₆Sr₀.₄O₁ and monolayer MoTe₂, with two interfaces", "formula": "Be51Mo12Sr34H8O89Te24", "method": "A stack is periodic, with one perfect trigonal prismatic sheet of 12 formula units between the two faces of a film of the insulator. The film was melted and quenched alone by the learned potential PET-MAD, with every mass set to 25 u, and four hydrogens on each face, which extra anions balance (two H₂O in an oxide). Restraints kept it within 21 Å, the anions apart, and each hydrogen on an anion near its face. That potential, with D3's dispersion, laid the sheet on the film and set the stack's height. Then r²SCAN+rVV10 relaxed its atoms for up to about eight steps at Γ, and r²SCAN at one other k-point lined up the sheet and the film's middle by the potentials at their atoms. The insulator's edges are medians over 6 cells of the glass alone, which PET-MAD quenched and r²SCAN relaxed. They are from PBE0 with 1/ε∞ of exact exchange, in one snapshot of PET-MAD's zero-point and 300 K vibrations. The sheet is cut from the 2H crystal, as r²SCAN+rVV10 relaxes that. Its edges are the free sheet's in HSE06, each moved as spin–orbit coupling moves r²SCAN's. The code is our DFT code, but for the crystal, the spin–orbit shifts and the glass's ε∞, which are VASP's.", "check_against_measurements": {"summary": "This method failed its check, against 20 barriers for holes by photoemission on MoS₂ and WS₂ of one or more layers. A change of insulator was 1.31 eV off (root mean square), where 0.5 was allowed and predicting no change gives 1.28. The values were 1.0 eV off, and the worst, one each of TiO₂ and ZnO, 2.5 eV. Three changes of channel on silica were 0.95 eV off, against 0.57. Six conduction edges by internal photoemission were from 0.4 eV too low to 1.4 eV too high. These figures are from before hydrogen was tethered to the anions in the melt. The channel's gap, which the barrier for electrons subtracts, is unchecked, as are the density, the permittivity and the bonds.", "properties": {}}, "caveats": ["The barriers rest on the dipoles of the film's faces, which the potential and the assumed amount of hydrogen set, and the standard errors leave that out. The potential feels no long-range field, and nothing keeps a film unpolarised. So a stack's barriers are for the film's middle, between faces whose own can differ by 2 eV. An insulator that is grown on a sheet may meet it quite differently, and its screening of the sheet's gap isn't included.", "A stack has a gap if r²SCAN gives it over 0.3 eV at its one k-point. The others are averaged in, and the mean is unsound if they are the majority.", "By our own rule, a cell is partly crystallised if its cations' strongest Bragg peak is over half a perfect crystal's. Glassy ones have 0.15 to 0.4 of it, and some lie between.", "The hybrid's gaps of these glasses can miss those of real films by about 2 eV either way. Silica's is 9.9 eV against a measured 8.9 (Afanas'ev and Stesmans, 2000).", "The quick quench leaves defects in some films, such as molecules of water, or silicon with under four anions."], "this_stack": {"electron_barrier_ev": 3.272, "hole_barrier_ev": 1.558, "r2scan_gap_at_one_k_point_ev": 1.153}, "mean_of_all_stacks": {"electron_barrier_ev": 3.3, "hole_barrier_ev": 1.53, "percent_with_a_gap": 100.0}, "partly_crystallised": false, "strongest_bragg_peak_of_the_cations": 0.127, "closest_pair_across_without_hydrogen": {"atoms": "Te–O", "angstrom": 2.82}, "hydrogens_on_no_anion": 0, "oxygens_with_two_or_more_hydrogens": 0, "quench_ps": 15.3, "structure_from_learned_potential": {"lattice_angstrom": [[12.271, 0.0, 0.0], [-6.135, 10.627, 0.0], [0.0, 0.0, 25.176]], "sites_fractional": [["Mo", 0.158, 0.6756, 0.0629], ["Te", 0.8229, 0.3418, 0.992], ["Te", 0.826, 0.3455, 0.1348], ["Mo", 0.3238, 0.01, 0.0641], ["Te", 0.9919, 0.6761, 0.991], ["Te", 0.9903, 0.675, 0.1322], ["Mo", 0.1578, 0.175, 0.063], ["Te", 0.8254, 0.8442, 0.992], ["Te", 0.8246, 0.842, 0.1331], ["Mo", 0.326, 0.5097, 0.0629], ["Te", 0.9906, 0.1761, 0.9925], ["Te", 0.9918, 0.1771, 0.1346], ["Mo", 0.4934, 0.8429, 0.0642], ["Te", 0.157, 0.5086, 0.9919], ["Te", 0.1593, 0.5095, 0.1342], ["Mo", 0.4927, 0.345, 0.0626], ["Te", 0.1592, 0.0096, 0.9919], ["Te", 0.1574, 0.0098, 0.1351], ["Mo", 0.6566, 0.6748, 0.0622], ["Te", 0.3246, 0.3407, 0.9913], ["Te", 0.3249, 0.3423, 0.1339], ["Mo", 0.8237, 0.0103, 0.0639], ["Te", 0.4914, 0.6769, 0.9913], ["Te", 0.492, 0.6748, 0.1348], ["Mo", 0.6612, 0.1764, 0.0647], ["Te", 0.3257, 0.8437, 0.9943], ["Te", 0.3244, 0.8423, 0.1354], ["Mo", 0.823, 0.509, 0.0619], ["Te", 0.4947, 0.1763, 0.9937], ["Te", 0.4922, 0.1784, 0.1334], ["Mo", 0.9932, 0.8441, 0.0625], ["Te", 0.6578, 0.5093, 0.9896], ["Te", 0.6577, 0.5098, 0.134], ["Mo", 0.9906, 0.3437, 0.0634], ["Te", 0.658, 0.0103, 0.9924], ["Te", 0.6581, 0.0089, 0.1365], ["Be", 0.2297, 0.7489, 0.3685], ["Be", 0.3479, 0.4076, 0.6581], ["O", 0.0987, 0.6306, 0.3758], ["Be", 0.3351, 0.6892, 0.5507], ["Be", 0.6013, 0.0846, 0.6504], ["O", 0.155, 0.3904, 0.3494], ["Be", 0.0039, 0.0757, 0.5451], ["Sr", 0.1196, 0.1079, 0.6546], ["O", 0.9053, 0.3818, 0.5441], ["O", 0.8753, 0.2771, 0.864], ["O", 0.6581, 0.5511, 0.3791], ["O", 0.3334, 0.705, 0.8543], ["Be", 0.376, 0.2561, 0.3867], ["Sr", 0.8692, 0.8953, 0.7452], ["O", 0.7674, 0.7876, 0.3708], ["O", 0.0389, 0.0348, 0.3829], ["Be", 0.2525, 0.9908, 0.776], ["O", 0.3657, 0.2528, 0.5215], ["Sr", 0.3764, 0.9142, 0.8665], ["O", 0.207, 0.2431, 0.2886], ["O", 0.3284, 0.7703, 0.4106], ["O", 0.9365, 0.7188, 0.3811], ["O", 0.6121, 0.3206, 0.5141], ["O", 0.009, 0.634, 0.8297], ["Sr", 0.1153, 0.3942, 0.5545], ["O", 0.4658, 0.0516, 0.6753], ["Be", 0.2401, 0.1694, 0.5494], ["Be", 0.9165, 0.5078, 0.8099], ["O", 0.0034, 0.9487, 0.5498], ["Be", 0.8313, 0.3731, 0.2647], ["Be", 0.3371, 0.3362, 0.2611], ["O", 0.2054, 0.6157, 0.5845], ["Be", 0.7302, 0.1905, 0.3207], ["Sr", 0.6264, 0.1283, 0.5156], ["O", 0.6062, 0.9787, 0.8434], ["Be", 0.7971, 0.6761, 0.3946], ["Be", 0.9783, 0.6283, 0.3984], ["O", 0.7248, 0.1918, 0.7842], ["Sr", 0.7181, 0.3307, 0.7136], ["Sr", 0.991, 0.2213, 0.2799], ["Sr", 0.7944, 0.5106, 0.5319], ["Be", 0.7489, 0.9844, 0.6696], ["Be", 0.7275, 0.7834, 0.4336], ["O", 0.6162, 0.0202, 0.4297], ["O", 0.3437, 0.3614, 0.3782], ["Be", 0.4361, 0.6114, 0.2759], ["Be", 0.388, 0.8226, 0.2974], ["Sr", 0.9675, 0.8805, 0.3125], ["O", 0.5291, 0.4753, 0.4825], ["Sr", 0.9784, 0.4003, 0.3786], ["O", 0.0996, 0.2536, 0.8506], ["O", 0.3294, 0.5889, 0.5034], ["Be", 0.1313, 0.9459, 0.5552], ["Sr", 0.5924, 0.4839, 0.2853], ["O", 0.1313, 0.1986, 0.5523], ["O", 0.9397, 0.4202, 0.7732], ["O", 0.3515, 0.3322, 0.7867], ["O", 0.269, 0.4983, 0.7739], ["Sr", 0.1369, 0.608, 0.2713], ["O", 0.2672, 0.8238, 0.3168], ["O", 0.5098, 0.5434, 0.8454], ["O", 0.1529, 0.8516, 0.5228], ["O", 0.7335, 0.2278, 0.2631], ["Be", 0.2714, 0.1505, 0.2951], ["O", 0.7154, 0.5968, 0.6054], ["O", 0.4333, 0.3579, 0.6361], ["O", 0.3927, 0.044, 0.4959], ["O", 0.4303, 0.5172, 0.7062], ["Be", 0.6152, 0.5803, 0.4435], ["Be", 0.4445, 0.1722, 0.851], ["O", 0.5229, 0.3295, 0.8301], ["Be", 0.176, 0.0833, 0.396], ["Be", 0.7739, 0.9421, 0.518], ["O", 0.2919, 0.4591, 0.6151], ["Sr", 0.5126, 0.8161, 0.4725], ["O", 0.8617, 0.0812, 0.7717], ["O", 0.4731, 0.2509, 0.7188], ["O", 0.0383, 0.3552, 0.6528], ["O", 0.7845, 0.6824, 0.2556], ["Be", 0.9659, 0.7212, 0.7067], ["Sr", 0.2859, 0.4883, 0.8675], ["O", 0.3513, 0.819, 0.5291], ["O", 0.71, 0.0781, 0.6929], ["Sr", 0.1558, 0.6459, 0.4809], ["Be", 0.4168, 0.249, 0.776], ["O", 0.8811, 0.0774, 0.5343], ["O", 0.2001, 0.0115, 0.268], ["Be", 0.5729, 0.766, 0.7075], ["O", 0.7864, 0.8333, 0.8444], ["O", 0.79, 0.4738, 0.2662], ["O", 0.0076, 0.7059, 0.2582], ["Be", 0.5009, 0.335, 0.4905], ["O", 0.6738, 0.2314, 0.6288], ["O", 0.1819, 0.8686, 0.8066], ["O", 0.5706, 0.6806, 0.423], ["Be", 0.3527, 0.5943, 0.7242], ["Be", 0.347, 0.1384, 0.475], ["O", 0.2449, 0.0124, 0.7139], ["O", 0.7965, 0.255, 0.4479], ["Be", 0.5715, 0.5762, 0.718], ["O", 0.9149, 0.5318, 0.4436], ["Sr", 0.3535, 0.5901, 0.3779], ["Be", 0.8306, 0.3159, 0.8126], ["O", 0.8692, 0.5884, 0.6796], ["Sr", 0.9267, 0.1246, 0.4319], ["O", 0.6476, 0.7093, 0.7403], ["Be", 0.3031, 0.5942, 0.6225], ["Sr", 0.6753, 0.9134, 0.3286], ["Sr", 0.8504, 0.0689, 0.8647], ["Sr", 0.8295, 0.8261, 0.6096], ["Be", 0.9116, 0.3431, 0.4858], ["Sr", 0.0422, 0.2966, 0.7598], ["O", 0.7647, 0.6805, 0.4589], ["Be", 0.3987, 0.1015, 0.7082], ["Sr", 0.4703, 0.2005, 0.5936], ["O", 0.6654, 0.8441, 0.5525], ["Be", 0.2323, 0.329, 0.3396], ["Be", 0.7101, 0.1488, 0.4038], ["O", 0.5765, 0.1779, 0.8611], ["Sr", 0.4276, 0.0092, 0.3911], ["Be", 0.6336, 0.109, 0.8307], ["Sr", 0.9957, 0.8743, 0.4575], ["Be", 0.3014, 0.9091, 0.5172], ["O", 0.8142, 0.1518, 0.3535], ["Sr", 0.1946, 0.6573, 0.7787], ["O", 0.437, 0.7144, 0.6003], ["O", 0.5465, 0.6601, 0.3163], ["Sr", 0.5083, 0.1291, 0.2642], ["O", 0.2327, 0.0628, 0.586], ["Be", 0.8626, 0.6131, 0.2573], ["Sr", 0.2915, 0.3747, 0.4697], ["Sr", 0.3595, 0.8364, 0.6497], ["O", 0.63, 0.4916, 0.7043], ["Be", 0.4615, 0.4135, 0.8254], ["Sr", 0.039, 0.5553, 0.6471], ["O", 0.2937, 0.1293, 0.3569], ["Be", 0.0418, 0.7595, 0.8039], ["Sr", 0.7347, 0.61, 0.8164], ["O", 0.3705, 0.1079, 0.7969], ["Sr", 0.5122, 0.5648, 0.5689], ["O", 0.8864, 0.0255, 0.6578], ["O", 0.4479, 0.7424, 0.7312], ["O", 0.1252, 0.7533, 0.6981], ["O", 0.5094, 0.9474, 0.2997], ["O", 0.3469, 0.108, 0.8972], ["O", 0.6491, 0.8436, 0.6598], ["Be", 0.6268, 0.6668, 0.3644], ["Sr", 0.5422, 0.7598, 0.8233], ["Be", 0.1806, 0.4186, 0.6646], ["Be", 0.3125, 0.4068, 0.7479], ["Be", 0.7589, 0.1046, 0.7504], ["O", 0.0061, 0.8656, 0.6769], ["Be", 0.5044, 0.3693, 0.6863], ["Be", 0.7414, 0.5639, 0.6597], ["O", 0.6378, 0.1986, 0.3601], ["O", 0.3934, 0.4781, 0.2543], ["O", 0.4119, 0.2642, 0.2674], ["O", 0.2211, 0.3269, 0.6979], ["O", 0.8593, 0.9877, 0.2673], ["O", 0.3619, 0.6838, 0.2835], ["Be", 0.6391, 0.3176, 0.8438], ["Sr", 0.6849, 0.3758, 0.4153], ["O", 0.454, 0.2494, 0.433], ["O", 0.2452, 0.5739, 0.6824], ["O", 0.7715, 0.4171, 0.8267], ["O", 0.5844, 0.9865, 0.6028], ["Sr", 0.8503, 0.1983, 0.6095], ["Be", 0.1355, 0.8831, 0.6932], ["O", 0.9651, 0.4042, 0.2788], ["O", 0.7843, 0.911, 0.4606], ["O", 0.2074, 0.0843, 0.4548], ["Be", 0.5845, 0.8545, 0.6006], ["O", 0.9342, 0.7457, 0.7672], ["O", 0.0415, 0.3588, 0.465], ["H", 0.0441, 0.7765, 0.2345], ["H", 0.835, 0.962, 0.2311], ["H", 0.785, 0.7311, 0.2258], ["H", 0.2214, 0.9536, 0.2853], ["H", 0.8113, 0.8252, 0.8799], ["H", 0.1594, 0.226, 0.8436], ["H", 0.2641, 0.0842, 0.8846], ["H", 0.9161, 0.3406, 0.8906]]}, "structure_after_r2scan": {"lattice_angstrom": [[12.271, 0.0, 0.0], [-6.135, 10.627, 0.0], [0.0, 0.0, 25.176]], "sites_fractional": [["Mo", 0.1554, 0.634, 0.0637], ["Te", 0.8115, 0.2988, 0.99], ["Te", 0.8152, 0.3044, 0.1382], ["Mo", 0.3022, 0.9584, 0.065], ["Te", 0.9785, 0.6321, 0.9951], ["Te", 0.9765, 0.6308, 0.129], ["Mo", 0.1567, 0.1346, 0.0628], ["Te", 0.8135, 0.8014, 0.9902], ["Te", 0.8141, 0.8011, 0.1348], ["Mo", 0.3038, 0.4596, 0.0643], ["Te", 0.9791, 0.1356, 0.9974], ["Te", 0.9805, 0.1363, 0.1302], ["Mo", 0.481, 0.8114, 0.0649], ["Te", 0.1459, 0.4686, 0.9909], ["Te", 0.1475, 0.4689, 0.1379], ["Mo", 0.4791, 0.3121, 0.0631], ["Te", 0.148, 0.9675, 0.9897], ["Te", 0.1438, 0.9675, 0.1371], ["Mo", 0.6549, 0.6331, 0.0626], ["Te", 0.3134, 0.303, 0.9898], ["Te", 0.3122, 0.3008, 0.1367], ["Mo", 0.8023, 0.958, 0.0637], ["Te", 0.4795, 0.636, 0.9963], ["Te", 0.4812, 0.6347, 0.1322], ["Mo", 0.6613, 0.1341, 0.0658], ["Te", 0.3132, 0.8019, 0.9927], ["Te", 0.3121, 0.8008, 0.1381], ["Mo", 0.8, 0.4554, 0.0626], ["Te", 0.4843, 0.1335, 0.9996], ["Te", 0.4815, 0.1363, 0.1299], ["Mo", 0.9808, 0.81, 0.0624], ["Te", 0.6443, 0.4662, 0.9885], ["Te", 0.6451, 0.4677, 0.1366], ["Mo", 0.98, 0.314, 0.0639], ["Te", 0.6458, 0.9678, 0.9908], ["Te", 0.6478, 0.9664, 0.1393], ["Be", 0.2287, 0.7546, 0.3687], ["Be", 0.3537, 0.4138, 0.6596], ["O", 0.0973, 0.6356, 0.3747], ["Be", 0.3285, 0.6878, 0.551], ["Be", 0.5989, 0.0874, 0.6466], ["O", 0.1437, 0.3776, 0.3537], ["Be", 0.0003, 0.0794, 0.5456], ["Sr", 0.1197, 0.1187, 0.6544], ["O", 0.9019, 0.3803, 0.5441], ["O", 0.9072, 0.3039, 0.852], ["O", 0.6543, 0.556, 0.3767], ["O", 0.3539, 0.7243, 0.8581], ["Be", 0.3756, 0.2593, 0.3856], ["Sr", 0.8815, 0.9095, 0.7477], ["O", 0.7652, 0.7924, 0.3691], ["O", 0.0376, 0.0429, 0.3827], ["Be", 0.2669, 0.0061, 0.7812], ["O", 0.3622, 0.2571, 0.5207], ["Sr", 0.3869, 0.93, 0.8714], ["O", 0.2041, 0.2453, 0.2874], ["O", 0.3268, 0.7748, 0.4109], ["O", 0.9339, 0.7227, 0.3792], ["O", 0.6115, 0.3308, 0.5128], ["O", 0.0378, 0.6354, 0.8191], ["Sr", 0.1176, 0.4039, 0.5566], ["O", 0.4641, 0.0602, 0.6708], ["Be", 0.2374, 0.1733, 0.5493], ["Be", 0.9303, 0.5183, 0.7982], ["O", 1.0, 0.9521, 0.55], ["Be", 0.8329, 0.3874, 0.2629], ["Be", 0.3344, 0.3411, 0.2606], ["O", 0.2028, 0.6202, 0.5887], ["Be", 0.7266, 0.2024, 0.32], ["Sr", 0.6335, 0.1402, 0.5162], ["O", 0.6133, 0.9951, 0.8486], ["Be", 0.7936, 0.6803, 0.3925], ["Be", 0.9769, 0.6338, 0.3982], ["O", 0.7223, 0.1987, 0.7846], ["Sr", 0.7105, 0.3238, 0.7098], ["Sr", 0.9902, 0.2263, 0.2817], ["Sr", 0.7991, 0.5135, 0.5354], ["Be", 0.7487, 0.9906, 0.671], ["Be", 0.724, 0.7876, 0.4325], ["O", 0.6176, 0.0248, 0.4285], ["O", 0.3429, 0.3639, 0.3767], ["Be", 0.4287, 0.6146, 0.2748], ["Be", 0.3832, 0.8244, 0.2971], ["Sr", 0.9682, 0.8894, 0.3136], ["O", 0.5196, 0.4794, 0.4797], ["Sr", 0.9757, 0.4048, 0.3789], ["O", 0.107, 0.2524, 0.8505], ["O", 0.3225, 0.5908, 0.5045], ["Be", 0.1282, 0.9508, 0.5543], ["Sr", 0.5914, 0.489, 0.2835], ["O", 0.1283, 0.2027, 0.5529], ["O", 0.928, 0.4209, 0.7579], ["O", 0.3601, 0.3409, 0.7901], ["O", 0.2757, 0.5045, 0.776], ["Sr", 0.1235, 0.6233, 0.2713], ["O", 0.2653, 0.8322, 0.3175], ["O", 0.5188, 0.5574, 0.8463], ["O", 0.1499, 0.8579, 0.5203], ["O", 0.7249, 0.2455, 0.2636], ["Be", 0.2706, 0.155, 0.2939], ["O", 0.7117, 0.5997, 0.6055], ["O", 0.4351, 0.3598, 0.6381], ["O", 0.3927, 0.0483, 0.4949], ["O", 0.4378, 0.5224, 0.7078], ["Be", 0.6094, 0.5848, 0.442], ["Be", 0.4617, 0.1951, 0.8574], ["O", 0.5404, 0.3492, 0.8306], ["Be", 0.1745, 0.0877, 0.3958], ["Be", 0.7715, 0.9426, 0.5183], ["O", 0.2961, 0.4661, 0.6173], ["Sr", 0.51, 0.8217, 0.4738], ["O", 0.8614, 0.0905, 0.7716], ["O", 0.4762, 0.2555, 0.7218], ["O", 0.045, 0.3571, 0.6537], ["O", 0.7713, 0.6869, 0.2526], ["Be", 0.9763, 0.7385, 0.7068], ["Sr", 0.2975, 0.5042, 0.8676], ["O", 0.343, 0.8201, 0.5296], ["O", 0.709, 0.0865, 0.6923], ["Sr", 0.1513, 0.6484, 0.48], ["Be", 0.4254, 0.2572, 0.7797], ["O", 0.877, 0.0795, 0.5344], ["O", 0.2054, 0.0176, 0.2656], ["Be", 0.5792, 0.7719, 0.709], ["O", 0.7986, 0.8502, 0.8448], ["O", 0.8051, 0.4973, 0.2581], ["O", 0.0087, 0.7358, 0.2511], ["Be", 0.4972, 0.3421, 0.4892], ["O", 0.6727, 0.2328, 0.6237], ["O", 0.1978, 0.8796, 0.8092], ["O", 0.5678, 0.6884, 0.4211], ["Be", 0.3621, 0.5986, 0.7263], ["Be", 0.3456, 0.1432, 0.4746], ["O", 0.2544, 0.0279, 0.7197], ["O", 0.7977, 0.2613, 0.4469], ["Be", 0.5801, 0.5828, 0.717], ["O", 0.9162, 0.5396, 0.4441], ["Sr", 0.3492, 0.5906, 0.3774], ["Be", 0.835, 0.3285, 0.8057], ["O", 0.8778, 0.6109, 0.6779], ["Sr", 0.9233, 0.1307, 0.4322], ["O", 0.6605, 0.7169, 0.7386], ["Be", 0.3054, 0.6026, 0.6258], ["Sr", 0.6721, 0.922, 0.3327], ["Sr", 0.8635, 0.0871, 0.864], ["Sr", 0.8296, 0.8301, 0.6125], ["Be", 0.9125, 0.3458, 0.4861], ["Sr", 0.0477, 0.3092, 0.7614], ["O", 0.7598, 0.6834, 0.457], ["Be", 0.4008, 0.1104, 0.7056], ["Sr", 0.4701, 0.2088, 0.5912], ["O", 0.6639, 0.843, 0.553], ["Be", 0.2267, 0.3245, 0.3403], ["Be", 0.7086, 0.1557, 0.4029], ["O", 0.595, 0.2017, 0.8666], ["Sr", 0.4261, 0.0152, 0.3928], ["Be", 0.6407, 0.1245, 0.8342], ["Sr", 0.9885, 0.8774, 0.4574], ["Be", 0.2976, 0.9134, 0.5144], ["O", 0.8115, 0.1614, 0.3515], ["Sr", 0.2385, 0.6963, 0.7748], ["O", 0.4349, 0.7207, 0.6005], ["O", 0.5408, 0.6649, 0.3146], ["Sr", 0.4979, 0.129, 0.2659], ["O", 0.2315, 0.0661, 0.5855], ["Be", 0.8648, 0.6369, 0.251], ["Sr", 0.2772, 0.3687, 0.4675], ["Sr", 0.3465, 0.8538, 0.6311], ["O", 0.6359, 0.4952, 0.7049], ["Be", 0.4724, 0.4271, 0.8269], ["Sr", 0.042, 0.5562, 0.6591], ["O", 0.2911, 0.1316, 0.3559], ["Be", 0.0595, 0.7648, 0.8018], ["Sr", 0.7413, 0.6191, 0.8112], ["O", 0.381, 0.1216, 0.8059], ["Sr", 0.512, 0.5729, 0.5667], ["O", 0.8862, 0.0314, 0.6591], ["O", 0.4576, 0.7446, 0.7368], ["O", 0.1344, 0.7697, 0.6988], ["O", 0.5067, 0.9479, 0.2979], ["O", 0.3666, 0.1459, 0.9056], ["O", 0.6484, 0.8504, 0.6604], ["Be", 0.6234, 0.6724, 0.3622], ["Sr", 0.5597, 0.7782, 0.8261], ["Be", 0.1871, 0.423, 0.6662], ["Be", 0.3181, 0.4113, 0.7505], ["Be", 0.7583, 0.113, 0.7501], ["O", 0.017, 0.8842, 0.6803], ["Be", 0.5069, 0.3735, 0.6885], ["Be", 0.745, 0.5721, 0.6597], ["O", 0.6336, 0.2044, 0.361], ["O", 0.389, 0.4819, 0.2522], ["O", 0.4105, 0.2699, 0.2665], ["O", 0.2276, 0.3329, 0.7007], ["O", 0.8529, 0.9854, 0.2671], ["O", 0.3499, 0.6831, 0.2831], ["Be", 0.6567, 0.3374, 0.8436], ["Sr", 0.6835, 0.3844, 0.4167], ["O", 0.4515, 0.2522, 0.4325], ["O", 0.2516, 0.5794, 0.6859], ["O", 0.7882, 0.4336, 0.8235], ["O", 0.5807, 0.9878, 0.6004], ["Sr", 0.8549, 0.2034, 0.6104], ["Be", 0.1458, 0.9003, 0.6973], ["O", 0.9639, 0.4099, 0.2786], ["O", 0.7831, 0.9148, 0.4602], ["O", 0.2057, 0.0883, 0.4546], ["Be", 0.5822, 0.8564, 0.6014], ["O", 0.9474, 0.7566, 0.7695], ["O", 0.0427, 0.3635, 0.4658], ["H", 0.0528, 0.8126, 0.2309], ["H", 0.824, 0.9725, 0.2309], ["H", 0.7774, 0.7662, 0.2445], ["H", 0.2216, 0.9577, 0.2844], ["H", 0.8278, 0.8379, 0.8787], ["H", 0.1739, 0.2346, 0.843], ["H", 0.2852, 0.1264, 0.8922], ["H", 0.9507, 0.3724, 0.8766]]}, "definitions": "The barrier for holes is the channel's valence edge less the insulator's, and that for electrons is the insulator's conduction edge less the channel's. By our own rule, the glass's valence edge passes over one filled level for every 20 anions, which in oxides usually puts it 0.2 to 0.7 eV under the highest, and with nitrogen can put it further. Its conduction edge passes over up to as many empty levels that are spread over fewer than ten atoms.", "run_times": ["r²SCAN and HSE06 on the channel in our DFT code, 2 runs (3 to 12 atoms): 17 to 235 s each on 16 vCPUs (AMD EPYC, Intel Xeon).", "melt, quench and vibrations of the glass with PET-MAD, 6 runs (126 atoms): 2,627 to 2,854 s each on 4 vCPUs (AMD EPYC).", "r²SCAN relaxation of the glass in our DFT code, 6 runs (126 atoms): 88 to 241 s each on 16 vCPUs (AMD EPYC).", "levels of the glass in our DFT code, once with HSE06 and twice with dielectric-dependent PBE0, 6 runs (126 atoms): 231 to 379 s each on 16 vCPUs (AMD EPYC).", "melt and quench of the film with PET-MAD, 16 runs (182 atoms): 2,975 to 3,681 s each on 4 vCPUs (AMD EPYC).", "relaxation of the sheet on the film with PET-MAD and D3, 16 runs (218 atoms): 754 to 1,053 s each on 4 vCPUs (AMD EPYC).", "r²SCAN+rVV10 relaxation of the stack in our DFT code, 16 runs (218 atoms): 121 to 629 s each on 16 vCPUs (AMD EPYC, Intel Xeon)."]}